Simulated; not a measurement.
{"formula": "Zr2InC", "space_group": "P6_3/mmc", "property": "relaxed structure and ground state", "method": {"name": "r²SCAN+D4", "program": "dft", "in_general": "The crystal is relaxed with density functional theory in a plane-wave PAW code, using r²SCAN+D4, with spin. That is r²SCAN, a meta-GGA functional, with the D4 correction for dispersion forces. DFT starts from a learned potential's guess (PET-MAD or PET-OMat) where that lies near the starting structure, and from the starting structure too where the guess goes far. A few collinear magnetic orders are tried wherever a moment survives, and the relaxation keeps the starting symmetry unless such an order lowers it. All this is at 0 K, for perfectly ordered crystals, without zero-point energy, spin–orbit coupling or a Hubbard U. D4 adds an attraction between pairs of atoms, whose strength goes by their elements, their numbers of neighbours and their estimated charges, and a term for triples. For many elements the pairs' strength can change abruptly with the number of neighbours, which put steps of up to 40 meV per atom in the energies of their measured crystals as we scaled the cells. Such steps turned up with Be, Na, Mg, K, Ca, Cr, Mn, Fe, Co, Ni, Rb, Sr, Tc, Ru, Pd, In, Sn, Cs, Ba, Eu, Re, Os, Tl and Pb, though seldom with some of them. Smaller ones, of up to about 7 meV per atom, also turned up with some of the other elements, most often Mo and W."}, "notes": ["The dispersion term of r²SCAN+D4 can change abruptly with an atom's number of neighbours. As we scaled measured crystals' cells, this put steps of up to 8 meV per atom in the energies of some with In. We didn't check this crystal or its elements' references for such a step. One could make its cell and energy wrong."], "structure": {"cell": {"a": 3.357, "c": 14.998}, "sites": [["Zr", "4f", "1/3", "2/3", 0.5825], ["In", "2c", "1/3", "2/3", 0.25], ["C", "2a", 0, 0, 0]], "relaxed_in": "r²SCAN+D4", "starting_structure": "a calculated one from the Materials Project", "before_relaxation": {"space_group": "P6_3/mmc", "cell": {"a": 3.363, "c": 15.034}, "sites": [["Zr", "4f", "1/3", "2/3", 0.5823], ["In", "2c", "1/3", "2/3", 0.25], ["C", "2a", 0, 0, 0]]}}, "values": {"volume_Å3_per_atom": 18.3, "density_g_per_cm3": 7.02, "formation_energy_eV_per_atom": -0.841, "band_gap_eV": 0.0, "magnetic_order": "none"}, "notes_on_the_results": {"notes": ["Relaxed Zr₂InC: space group P6_3/mmc, 8 atoms in the primitive cell, 18.30 Å³ per atom, 7.02 g/cm³", "Neighbours: Zr has 3 C at 2.30 Å, 9 Zr (3 at 3.14 and 6 at 3.36 Å) and 3 In at 3.17 Å. In has 6 Zr at 3.17 Å and 6 In at 3.36 Å [anticuboctahedron]. C has 6 Zr at 2.30 Å [CZr₆ octahedron, angles 86 to 94°].", "Formation energy: −0.841 eV per atom, from ω-Zr (space group P6/mmm; r²SCAN+D4 puts this form 13 meV per atom lower than hcp Zr), fcc In (space group Fm-3m, not its usual form) and graphite (space group P6_3/mmc).", "Magnetism: no moments. No lower state came from starting with parallel spins.", "Band gap (r²SCAN+D4): none, so it is a metal. The density of states at the Fermi level, averaged over about 0.1 eV, is 0.26 per eV per atom."]}, "run_times": {"this_calculation": ["r²SCAN+D4 single point, 5 runs (8 atoms): from 8 s (363 k-points, light settings) to 23 s (363 k-points, spin-polarised, light settings) on 4 vCPUs, summing to 84 s.", "r²SCAN+D4 relaxation (8 atoms, 363 k-points, 4 steps): 27 s on 4 vCPUs (Intel Xeon).", "r²SCAN+D4 single point with band energies (8 atoms, 432 k-points, bands at 150 k-points): 31 s on 4 vCPUs (Intel Xeon).", "Together these used 9.5 vCPU-minutes."]}}